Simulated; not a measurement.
{"formula": "La3Au4Ge4", "space_group": "Immm", "property": "electric field gradients and quadrupole couplings", "method": {"name": "r²SCAN", "program": "dft", "known_error": "These runs use's own PAW data, which differ from the ground state's."}, "notes": ["The gradients are for atoms at rest. Vzz is the tensor's principal value of largest size. A coupling is the size of eQVzz/h, for the isotope's tabulated quadrupole moment Q (Stone, IAEA, INDC(NDS)-0833, 2021). A site's number counts its element's sites in the structure's order.", "Spin–orbit coupling is left out, which can move the gradients at and beside Au. In our tests it moved some heavy elements' by next to nothing, and Bi's in Bi₂Se₃ by over half.", "At La1, La2, Ge1 and Ge2, a coarser mesh of k-points may change the gradient by up to a quarter, or by 0.04 × 10²¹ V/m² where it is small."], "caution": "Some of these results are doubtful; see the notes after them.", "values": {"sites": {"La1": {"Vzz_1e21_V_per_m2": -2.51, "asymmetry": 0.9, "isotope": "139La", "quadrupole_coupling_size_MHz": 12.5, "highest_NQR_line_MHz": 2.45}, "La2": {"Vzz_1e21_V_per_m2": -1.01, "asymmetry": 0.55, "isotope": "139La", "quadrupole_coupling_size_MHz": 5.05, "highest_NQR_line_MHz": 1.05}, "Au1": {"Vzz_1e21_V_per_m2": -11.4, "asymmetry": 0.09, "Vzz_axis": "along c", "isotope": "197Au", "quadrupole_coupling_size_MHz": 151, "highest_NQR_line_MHz": 75.4}, "Au2": {"Vzz_1e21_V_per_m2": 29.0, "asymmetry": 0.04, "Vzz_axis": "along a", "isotope": "197Au", "quadrupole_coupling_size_MHz": 384, "highest_NQR_line_MHz": 192}, "Ge1": {"Vzz_1e21_V_per_m2": 6.89, "asymmetry": 0.38, "isotope": "73Ge", "quadrupole_coupling_size_MHz": 32.7, "highest_NQR_line_MHz": 5.38}, "Ge2": {"Vzz_1e21_V_per_m2": -2.51, "asymmetry": 0.1, "isotope": "73Ge", "quadrupole_coupling_size_MHz": 11.9, "highest_NQR_line_MHz": 1.98}}}, "structure": {"cell": {"a": 4.365, "b": 4.431, "c": 25.782}, "sites": [["La", "2a", 0, 0, 0], ["La", "4j", 0.5, 0, 0.35], ["Au", "4i", 0, 0, 0.2512], ["Au", "4j", 0.5, 0, 0.0947], ["Ge", "4i", 0, 0, 0.4515], ["Ge", "4j", 0.5, 0, 0.1924]], "relaxed_in": "r²SCAN", "starting_structure": "a calculated one, made by putting other elements into a structure from the Materials Project or the Crystallography Open Database and relaxing it with the learned potential PET-OMat"}, "ground_state": {"method": "r²SCAN", "program": "dft", "energy_above_hull_meV_per_atom": 0, "magnetic_order": "none"}, "notes_on_the_results": {"notes": ["By Löwdin's projections in the DFT code, Au1's d orbitals hold 9.60 electrons, and dxy + dx²−y² − (dxz + dyz)/2 − dz² is +0.05, with z along the axis of Vzz; Au2's d orbitals hold 9.54 electrons, and dxy + dx²−y² − (dxz + dyz)/2 − dz² is −0.07, with z along the axis of Vzz. These counts move charge from anions to cations, so they compare only between sites with like neighbours, and to about 0.03 electron. A positive imbalance makes Vzz more positive, but uneven p orbitals, which aren't counted, often outweigh it.", "The gradient at Au1 and Au2 is less sure than the known error says. Those of linear gold(I) were 11 to 38% too small, and those of square-planar gold(III) up to 1.9 mm/s off, most of all where the measured one is near zero.", "Where the asymmetry is near 1, Vzz's sign and axis say little."]}, "run_times": {"this_property": ["r²SCAN single point with electric field gradients (11 atoms, 768 k-points): 1.8 min on 4 vCPUs (Intel Xeon).", "r²SCAN single point with electric field gradients on a coarser k-mesh as a check (11 atoms, 400 k-points): 68 s on 4 vCPUs (Intel Xeon).", "r²SCAN single point (11 atoms, 400 k-points): 22 s on 16 vCPUs (AMD EPYC).", "Together these used 17 vCPU-minutes."]}}